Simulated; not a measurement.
{"formula": "SrPdSn", "space_group": "C2/m", "property": "band gap", "method": {"name": "HSE06, without phonons or spin–orbit coupling", "program": "dft", "known_error": "In our tests HSE06 closed several narrow gaps, of up to 0.3 eV, and an optical one of 0.75 eV. A zero can also be false where the real crystal has a lower symmetry."}, "structure": {"cell": {"a": 12.043, "b": 4.701, "c": 5.741, "beta": 99.6}, "sites": [["Sr", "4i", 0.1185, 0, 0.3216], ["Pd", "4i", 0.2025, 0, 0.8656], ["Sn", "4i", 0.4027, 0, 0.1713]], "relaxed_in": "r²SCAN", "starting_structure": "a calculated one from the Alexandria database"}, "values": {"band_gap_eV": 0.0, "band_gap_with_spin_orbit_eV": null}, "ground_state": {"method": "r²SCAN", "program": "dft", "energy_above_hull_meV_per_atom": 21, "band_gap_eV": 0.0, "band_gap_with_spin_orbit_eV": 0.0, "magnetic_order": "none"}, "notes_on_the_results": {"notes": ["HSE06 with spin–orbit coupling wasn't run, since so plain a metal would have no gap with it either.", "The remaining notes are on the crystal's structure and ground state.", "The crystal lies 21 meV per atom above another structure of this formula, one from Alexandria in space group P2_1/c."]}, "run_times": {"this_property": ["HSE06 single point with band energies (6 atoms, 100 k-points, bands at 8 k-points): 22 s on 16 vCPUs (AMD EPYC)."]}}